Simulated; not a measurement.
{"formula": "V6Mo5Co", "space_group": "Immm", "property": "plasma frequency and Fermi velocity", "method": {"name": "r²SCAN", "program": "The DFT code and BoltzTraP2 26.3.1", "known_error": "In our tests on 28 metals, its plasma frequencies missed the measured ones by 13% in the median and were mostly too high, most of all in the magnets Fe and FeSn, at 1.7 and 2.6 times the measured."}, "notes": ["BoltzTraP2 interpolated the bands from 1331 irreducible k-points. The sums over the Fermi surface are at 300 K, without spin–orbit coupling. The plasma frequency is Drude's, unscreened. All electrons are taken to have one mean free path λ, which isn't calculated. Correlations that make electrons heavier are left out.", "These are the figures of the magnetic order that is given, and can change much with that order.", "The remaining notes are on the crystal's structure and ground state.", "r²SCAN puts the magnetic metals Cr, Fe and Co too low in energy beside many of their compounds, so one that has been made can seem unstable, most of all where that element is among its competing phases.", "r²SCAN can give a metal moments that are too large, or that the real one lacks, and can choose the wrong order."], "values": {"plasma_frequency_eV": 5.1, "rms_fermi_velocity_1e5_m_per_s": 4.8, "resistivity_times_mean_free_path_1e-16_ohm_m2": 9.86, "lowest_plasma_frequency_eV": 4.82, "highest_plasma_frequency_eV": 5.56, "resistivity_times_mean_free_path_along_best_axis_1e-16_ohm_m2": 8.75, "resistivity_times_mean_free_path_along_worst_axis_1e-16_ohm_m2": 10.6, "spin_polarisation_of_current_percent": -22}, "structure": {"cell": {"a": 4.28, "b": 6.056, "c": 12.872}, "sites": [["V", "4g", 0, 0.2504, 0], ["V", "8l", 0, 0.2501, 0.3343], ["Mo", "2b", 0, 0.5, 0.5], ["Mo", "4i", 0, 0, 0.1674], ["Mo", "4j", 0.5, 0, 0.3379], ["Co", "2c", 0.5, 0.5, 0]], "relaxed_in": "r²SCAN", "starting_structure": "a guess, made by putting other elements into a known structure and scaling its cell"}, "ground_state": {"method": "r²SCAN", "program": "dft", "energy_above_hull_meV_per_atom": 30, "magnetic_order": "ferromagnetic"}, "notes_on_the_results": {"notes": ["The plasma frequency is 5.56 eV along b, 4.88 along c and 4.82 along a, with a root mean square of 5.10.", "The resistivity times λ is 8.75 × 10⁻¹⁶ Ω m² along b, 10.5 along c and 10.6 along a, with a harmonic mean of 9.86.", "The mean plasma frequency is 3.17 eV for the majority spin and 3.99 eV for the minority spin, which add in squares. In these sums the two spins have 0.31 and 0.29 states per eV and atom, with root-mean-square velocities of 4.16 and 5.39 × 10⁵ m/s. With one relaxation time, the current's spin polarisation is 22%, in favour of the minority spin."]}, "run_times": {"this_property": ["r²SCAN single point with band energies, 10 runs (12 atoms, 576 k-points, spin-polarised): from 31 s (bands at 192 k-points) to 59 s (bands at 320 k-points) on 16 vCPUs (AMD EPYC), summing to 7.5 min.", "BoltzTraP2, band interpolation and Boltzmann transport, 4 runs (12 atoms): from 9 s (19 bands, 93 irreducible k-points) to 24 s (20 bands, 1,331 irreducible k-points) on 4 vCPUs (AMD EPYC), summing to 56 s.", "Together these used 2.1 vCPU-hours."]}}